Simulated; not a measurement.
{"fragment": "Ta(CH3)3", "formula": "TaC3H9", "face": "ε-TaN(10-11)", "about": "Part of a network of reactions for the thermal atomic layer deposition of TaN on itself. The slab was cut from the crystal at rev-vdW-DF2's lattice (a = 5.210, c = 2.913 Å), and is 9.2 Å thick, with its lowest 58% of atoms held and N outermost. In rev-vdW-DF2 it had the lowest surface energy of 12 endings with the film's own formula, of 4 low-index faces that aren't polar, each in its smallest cell. In rev-vdW-DF2's tests of this slab with Cl, CO and an adatom, a finer k-mesh than the energies' moved an energy of adsorption by up to 0.02 eV (0.7%), a wider cell (where the site was the same) by 0.006 eV (0.3%), and more held layers by 0.03 eV (1.1%), where the percentages are of those energies' mean size. Vibrations are taken on a rigid slab, so by the reduced mass the stretch of a bond to one of its N, other than H's, can be a quarter or more too low. The film is taken to be this form of the crystal, though it may grow in another, or be amorphous.", "method": "Plane-wave PAW DFT. rev-vdW-DF2 made the structures and vibrations, from starts that learned potentials proposed, and r²SCAN+rVV10, optB88-vdW and RPBE are single points on those structures. optB88-vdW is close kin to rev-vdW-DF2, so their agreement shows little, and RPBE has no dispersion, so it binds large fragments too weakly. A star marks what is adsorbed. Each fragment is alone in its cell on a clean face, where a film that grows is crowded and rough. Energies are electronic, with no zero-point energy unless they say so. The slab is Ta48N48, with its lowest 56 atoms held, in a cell of 1.12 nm² by 25 Å, with a dipole correction. Its k-mesh is 2×2 shifted for structures and 3×3 shifted for energies, which are extrapolated from a Gaussian smearing of 0.2 eV. Each energy had a search for lower electronic states. rev-vdW-DF2's also tested for a magnet, and the other methods have spin only where it found one. Free molecules and solids were relaxed in rev-vdW-DF2 too, in cells and meshes of their own, and each method has one cutoff for them and the slab. Atoms count as bonded within 1.22 times the sum of their covalent radii plus 0.1 Å, and hollows of different stacking aren't told apart. Wavenumbers are with the slab held still, so by the reduced mass the stretch of a bond to one of its atoms is too low, by up to about half where that atom is much the lighter.", "search": "The learned potential PET-MAD relaxed 112 starts, which were made by docking it at random sites. It then tried 64 changes to the lowest. Another learned potential relaxed 144 more starts. DFT relaxed 5 of the proposed structures.", "known_errors": ["Against 9 binding energies of H, O and small molecules on Ru, Rh and Ir, derived from measurements, the mean absolute error was 0.33 eV (29% of the mean size) in rev-vdW-DF2, 0.49 (43%) in r²SCAN+rVV10, 0.33 (29%) in optB88-vdW and 0.29 (25%) in RPBE. In rev-vdW-DF2, all of them were too strong. RPBE's error is mostly that of NH₃ and two alkanes, which it binds too weakly or not at all. In rev-vdW-DF2, 7 differences between them of over 0.2 eV (0.61 on average) were 25% off, and 100% had the right sign. So rev-vdW-DF2 missed our pass mark (0.2 eV and 25%, with differences under 50% off and 85% right in sign). Trends between faces are barely tested. No measured case had a halogen, a precursor or a large ligand, or was on Mo or a compound.", "In all 26 whole reactions that were checked against tabulated enthalpies (of metal halides, carbonyls and RuO₄), all four methods put the way from the gaseous precursor to the film too far uphill, by a mean 1.6 to 1.9 eV a molecule (47% to 57% of the mean size). Their spread doesn't show this error, and how it's shared among the steps is unknown.", "A random 75 early fragments were searched again, about three times as hard and from another seed. In rev-vdW-DF2 that found a state over 0.1 eV lower (3% of a mean formation energy) in 6 of them, by at most 0.8 eV. The larger ones among them had had about 50 to 65 starts on PET-MAD, where later ones have 112."], "first_starts_that_became_something_else_on_PET-MAD": {"Ta(CH3)2* + CH3*": 6, "TaH(CH2)(CH3)2*": 2}, "formation_energy_eV": {"reaction": "Ta(solid) + 3 CH4(g) → Ta(CH3)3* + 1.5 H2(g)", "rev-vdW-DF2": 0.53, "r²SCAN+rVV10": 0.38, "optB88-vdW": 0.37, "RPBE": 1.75, "range": "1.38 eV, 182% of their mean size (0.16 eV without RPBE)", "signs": "agree"}, "in_rev-vdW-DF2": {"bonded": "Ta to 1 N and 4 Ta; C to 1 Ta (×2); H to 1 Ta (×2)", "bonds_to_the_slab_Å": {"Ta1–N(s)": [2.17], "Ta1–Ta(s)": [2.73, 2.99, 3.15, 3.27], "C2–Ta(s)": [2.45], "H4–Ta(s)": [2.15], "C10–Ta(s)": [2.37], "H12–Ta(s)": [2.25]}, "own_bonds_Å": {"Ta1–C2": 2.23, "C2–H4": 1.15, "Ta1–C6": 2.19, "Ta1–C10": 2.3}, "bader_charge_e": -0.17, "bader_charges_e": {"Ta1": 1.43, "C2": -0.58, "C6": -0.44, "C10": -0.56}, "work_function_eV": {"clean": 4.28, "with_it": 3.94}, "d_band_centre_of_the_bonded_atoms_when_clean_eV": 0.9, "largest_move_of_a_slab_atom_Å": 0.21, "wavenumbers_cm-1": "72 78 103 125 146 161 165 199 287 317 328 359 404 414 449 479 540 586 606 621 641 1116 1241 1260 1268 1289 1360 1369 1388 1393 2448 2706 2751 2873 2876 2951 2975 2981 2985", "poses_and_their_eV_above_it_on_the_structures_mesh": [["Ta to 1 N and 4 Ta; C to 1 Ta (×2); H to 1 Ta (×2)", 0.0], ["Ta to 2 N and 4 Ta; C to 1 Ta (×2)", 0.02], ["Ta to 2 N and 3 Ta; C to 2 Ta; H to 1 Ta (×2); C to 1 Ta", 0.19]], "structure_Å": "Ta1 0.00 0.00 1.25; C2 -1.13 -1.85 1.80; H3 -2.14 -1.53 2.12; H4 -1.36 -2.90 1.40; H5 -0.52 -2.07 2.69; C6 1.76 0.37 2.50; H7 2.42 1.05 1.93; H8 1.54 0.86 3.47; H9 2.31 -0.56 2.69; C10 -0.49 2.15 1.89; H11 0.29 2.64 2.49; H12 -1.23 2.96 1.63; H13 -1.11 1.52 2.58; Ta(s) 0.91 0.17 -1.31; Ta(s) -2.51 0.15 -0.84; Ta(s) -0.43 -2.40 -0.48; Ta(s) -0.38 2.64 -0.43; N(s) 1.27 -1.36 0.15"}, "run_times": ["a search for a fragment's poses with the learned potential PET-MAD (109 atoms): 878 s on 16 vCPUs (AMD EPYC).", "relaxations with a learned potential, and not DFT (109 atoms): 23 s on one shared H100.", "rev-vdW-DF2 relaxation of a slab, 6 runs (96 to 109 atoms): 72 to 749 s each on 16 vCPUs (AMD EPYC, Intel Xeon).", "rev-vdW-DF2 single point on a slab, with a search for lower electronic states, 4 runs (96 to 109 atoms): 51 to 1,028 s each on 16 vCPUs (AMD EPYC, Intel Xeon).", "r²SCAN+rVV10 single point on a slab, with a search for lower electronic states, 2 runs (96 to 109 atoms): 400 to 514 s each on 16 vCPUs (AMD EPYC, Intel Xeon).", "optB88-vdW single point on a slab, with a search for lower electronic states, 2 runs (96 to 109 atoms): 78 to 265 s each on 16 vCPUs (AMD EPYC, Intel Xeon).", "RPBE single point on a slab, with a search for lower electronic states, 2 runs (96 to 109 atoms): 153 to 171 s each on 16 vCPUs (Intel Xeon).", "rev-vdW-DF2 force constants of an adsorbate by finite differences in the DFT code, 3 runs (109 atoms): 517 to 1,896 s each on 16 vCPUs (AMD EPYC, Intel Xeon)."]}